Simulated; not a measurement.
{"formula": "BeSn2Br6", "space_group": "C2/c", "property": "Bader charges", "method": {"name": "r²SCAN+rVV10, with Bader's analysis of the density", "program": "our DFT code", "known_error": "In our tests on over 100 crystals, our DFT code's and VASP's mean charges of an element differed by 0.01 e in the median, and by about 0.3 e at most, in perchlorates, where our DFT code's match a calculation with all the electrons."}, "notes": ["Sites are numbered by element in the order of the structure's list, and are given only where an element's atoms differ by 0.05 e or more.", "A Bader charge is not an oxidation state: in a salt it's usually smaller, and in an alloy it also counts how the atoms share the space.", "Our own script averages the atoms' charges, and gives any maximum of the density on a bond between two like atoms of a non-metal or metalloid to those atoms.", "The values leave out spin–orbit coupling.", "The remaining notes are on the crystal's structure and ground state.", "The gap of a halide in r²SCAN+rVV10 is typically 25 to 35% too narrow, by our tests."], "caution": "The crystal's structure or ground state is in some doubt; see the notes after the results.", "structure": {"cell": {"a": 16.694, "b": 8.866, "c": 10.607, "beta": 135.24}, "sites": [["Be", "4e", 0, 0.0956, 0.25], ["Sn", "8f", 0.1246, 0.3449, 0.7195], ["Br", "8f", 0.129, 0.2487, 0.4784], ["Br", "8f", 0.1013, 0.3487, 1.0291], ["Br", "8f", 0.1115, -0.0293, 0.2492]], "relaxed_in": "r²SCAN+rVV10", "starting_structure": "a calculated one from the Alexandria database"}, "values": {"mean_charges_e": {"Be": 1.69, "Sn": 1.18, "Br": -0.67}, "charges_of_unlike_sites_e": {"Br1": -0.7, "Br2": -0.59, "Br3": -0.74}, "mean_basin_volumes_Å3": {"Be": 2.2, "Sn": 28.0, "Br": 36.3}}, "ground_state": {"method": "r²SCAN+rVV10", "program": "our DFT code", "energy_above_hull_meV_per_atom": 54, "magnetic_order": "none"}, "notes_on_the_results": {"notes": ["The remaining notes are on the crystal's structure and ground state.", "The crystal's relaxation moved far from the starting structure."]}, "run_times": {"this_property": ["Our DFT code, r²SCAN+rVV10 single point with Bader charges (18 atoms, 84 k-points): 21 s on 16 vCPUs (Intel Xeon)."]}}